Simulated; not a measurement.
{"property": "capture of carriers at a defect's level", "host": "germanium", "formula": "Ge", "space_group": "Fd-3m", "defect": "Ga on a site of Ge next to In on a site of Ge", "symbol": "Ga_Ge–In_Ge", "level": "(-1/-2)", "series": ["Capture at the levels of Ga_Ge–In_Ge in germanium", "Capture at the (-1/-2) level of Ga_Ge in germanium, alone and with a neighbouring defect", "Capture at the (-1/-2) level of In_Ge in germanium, alone and with a neighbouring defect"], "method": "Every value is calculated by DFT, and not measured, in our plane-wave PAW DFT code. Each is under its method's name: the screened hybrid HSE06; DD-r²SCAN, which is r²SCAN with a share of 1/ε∞ = 0.065 of unscreened exact exchange; the middle-range hybrid HISS; or plain r²SCAN, whose gap is too narrow. The cell has 216 sites, on the measured lattice (at 298 K, doi:10.1107/S0021889875010965), with a shifted 2×2×2 k-mesh and smooth cutoffs centred on 360 eV (HSE06 and HISS) and 390 eV (DD-r²SCAN and r²SCAN). The defect's runs and the band edges take large frozen cores for Ge. Each charge's start came from a search of many sites, shapes and spins in r²SCAN and HSE06, on an earlier build. HSE06 relaxed those starts. To find two states that a downhill path joins, one charge's structure is then given the other charge and relaxed. Each method relaxed both states at those spins, and followed each along the line through the minima, with closed shells kept unpolarised. Lower electronic states were searched for at both minima's structures, and not at the other points. The points take a looser SCF tolerance than the default, which moved a test's energy by under 0.2 meV. Where the carrier leaves its orbital on the defect, the difference of the two curves is extended as a straight line. Levels have Kumagai and Oba's correction (Phys. Rev. B 89, 195205), and count from that method's own band edges. Cross-sections follow Alkauskas, Yan and Van de Walle (Phys. Rev. B 90, 075202), on each method's anharmonic curves. All take HSE06's electron–phonon coupling with the bands within 26 meV of the edge, uncorrected for the cell's charge, and a point charge's Sommerfeld factor at HSE06's harmonic mean mass. That analysis is by our own code. There is no spin–orbit coupling, dispersion term, vibrational entropy or narrowing of the gap by vibrations.", "lab_check": {"result": "This kind missed most of the marks that were set before it was compared with measurements. Only its levels passed. The figures are HSE06's, mostly for Si, Ge and GaN, and no gate oxide or silicon nitride was checked.", "levels": "Passed in HSE06 and DD-r²SCAN, and missed in the other two. 55 of 57 were found, and missed by 0.13 eV on average (10% of the gap), and by up to 0.67. DD-r²SCAN's missed by 0.13, HISS's by 0.18 and r²SCAN's by 0.28. Differences within a host missed by 0.14 eV, which is 90% of their mean size, though those over 0.2 eV had the right sign in 93% of pairs. The only three in oxides (Ga₂O₃ and ZnO) were all about 0.4 eV too shallow (34 to 71% of their depth). HSE06's gaps of GaN and AlN are 8% too narrow, and the other hybrids' 5 to 16% too wide. Oxides' gaps may be further off.", "relaxation_energies": "Missed. 20 were too large by 0.17 eV on average (53% of the measured mean), as an offset and not a factor, and the other hybrids' were larger still. In GaN about 0.07 eV of that comes from how the measured ones are defined. Changes within a host were good to 28%, and those over 0.1 eV had the right sign in 96% of pairs. Ten phonon energies were 37% too low, largely as they leave out the ions beyond the cell.", "light": "Missed. All 16 energies were too low, by 0.45 eV on average (17%; DD-r²SCAN's missed by 12% and HISS's by 11%) and by up to 1.3 in ZnO, though changes over 0.2 eV within a host all had the right sign. Ten widths in GaN were within 11% on average, but their order was unreliable.", "cross_sections": "Missed badly. 30 of 44 got a value. The 16 that release under three times their relaxation energy were off by a median factor of 10, and by up to 10⁵. The other 14 were off by a median factor of about 6,000, and by up to 10¹⁰ or more, nearly all too low, as were all 7 at attractive centres.", "barriers": "Missed. The cross-sections' own had a value for only 11, which missed by 0.02 eV on average, or as much as their size. Of the 16 classical barriers on the curves, 8 were under 0.1 eV, and the rest were 0.12 to 2.3 eV. So a high barrier or a small cross-section here doesn't show that the real capture is slow."}, "known_error": "A random sample, of 69 levels of 25 defects, was repeated in HSE06 in a cell about twice as large, at one k-point. In gaps over 2 eV the levels moved by 0.3% of the gap on average, the relaxation energies by 1.5% of their mean and the barriers by 5% of theirs. In narrower gaps those were 1.3%, 7% and 27%, the last mostly in a few cases. Cross-sections typically moved under twofold, but at worst by over 10⁵ (in Ge). By the later, fuller set of those repeats, about one in nine distances between the minima, and one in seven Huang–Rhys factors, moved by 10% or more. Searching 26 crossings in all coordinates changed their barriers by about 20% of their mean, and lowered 5 by over 0.1 eV. In a small cell, VASP's HSE06 repeated 172 sums of the two relaxation energies to 0.3% of their mean in the wider gaps, and to 0.5% in the narrower. In one more it ended in another electronic state, and was 55% higher. A barrier that rests on an extended curve is rough. Searching 61 defects again, with three times the random moves, found a lower state at 7 of their 183 stable charges (4%).", "definitions": "Q is the mass-weighted distance along the straight line from the higher charge's minimum (x = 0) to the lower's (x = 1). A charge's relaxation energy is its energy at the other's structure above its own minimum. Its phonon energy is from the cell's curvature along Q about that minimum, and its Huang–Rhys factor counts the phonons in its relaxation. A barrier on the curves is the least classical energy at which the two states meet, with the carrier at its band's edge. Tunnelling or a crossing off the line can make a real activation energy far lower, and a repulsive centre's field adds to it. Marcus's is (released − λ)²/4λ, for the mean relaxation energy λ, where the two are within twofold. A capture is inverted if it releases more than the final charge's relaxation energy. Light's energies are vertical ones, between the level and that band's edge. They're given where they lie in the gap and both charges keep the carrier on the defect, and don't show that it glows. A width is at half height, for a Gaussian. It takes one vibration along the line for all those in the cell, and so is narrower than they would give wherever soft and stiff ones both take part. A cross-section is for direct capture by many phonons alone, into one final structure, and is the coefficient over √(3kT/m), with the density-of-states mass. It leaves out capture through excited or hydrogen-like states, other vibrations, Auger capture and light, so a real one can be far larger. The carrier is taken to be in its band, though many oxides trap holes by themselves. A host's atom between the sites, with an empty site beside it, has sometimes just swung aside by about 1 Å, with its bonds whole. A small v is a vacancy.", "notes_with_values_in_HSE06_unless_they_name_another_method": ["Some of these results are doubtful; see the notes after them."], "band_gap_eV": {"HSE06": 0.79, "DD-r²SCAN": 0.7, "HISS": 1.06, "r²SCAN": 0.45}, "level_above_valence_band_eV": {"HSE06": 0.42, "DD-r²SCAN": 0.38, "HISS": 0.55, "r²SCAN": 0.27}, "distance_between_the_minima_u½Å": {"HSE06": 2.17, "DD-r²SCAN": 2.0, "HISS": 2.19, "r²SCAN": 1.86}, "longest_move_of_an_atom_Å": {"HSE06": 0.09, "DD-r²SCAN": 0.08, "HISS": 0.1, "r²SCAN": 0.07}, "states": [{"charge": -1, "net_spin_μB": 1, "structure_in_HSE06": "One In lies on a 4-fold site of Ge, with 3 Ge at 2.56 Å and 1 Ga at 2.67 Å. One Ga lies on a 4-fold site of Ge, with 3 Ge at 2.41 Å and 1 In at 2.67 Å. Those two atoms are 2.67 Å apart.", "relaxation_is_a_rough_one_from_an_extended_curve_in": "HSE06 and DD-r²SCAN", "relaxation_energy_eV": {"HSE06": 0.14, "DD-r²SCAN": 0.12, "HISS": 0.17}, "phonon_energy_meV": {"HSE06": 15, "DD-r²SCAN": 15, "HISS": 17}, "Huang_Rhys_factor": {"HSE06": 9.0, "DD-r²SCAN": 7.9, "HISS": 10.0}}, {"charge": -2, "net_spin_μB": 0, "structure_in_HSE06": "One In lies on a 4-fold site of Ge, with 1 Ga at 2.51 Å and 3 Ge at 2.55 Å. One Ga lies on a 4-fold site of Ge, with 3 Ge at 2.41 Å and 1 In at 2.51 Å. Those two atoms are 2.51 Å apart.", "relaxation_energy_eV": {"HSE06": 0.16, "DD-r²SCAN": 0.14, "HISS": 0.2, "r²SCAN": 0.12}, "phonon_energy_meV": {"HSE06": 18, "DD-r²SCAN": 18, "HISS": 20}, "Huang_Rhys_factor": {"HSE06": 9.2, "DD-r²SCAN": 7.9, "HISS": 10.0}}], "electron_capture": {"reaction": "Ga_Ge–In_Ge(-1) + e⁻ → Ga_Ge–In_Ge(-2)", "centre": "repulsive", "energy_released_eV": {"HSE06": 0.38, "DD-r²SCAN": 0.32, "HISS": 0.51, "r²SCAN": 0.17}, "barrier_on_the_curves_eV": {"HSE06": 0.06, "DD-r²SCAN": 0.05, "HISS": 0.11}, "Marcus's_barrier_eV": {"HSE06": 0.08, "DD-r²SCAN": 0.07, "HISS": 0.14}, "emitted_light_eV": {"HSE06": 0.21, "DD-r²SCAN": 0.18, "HISS": 0.31, "r²SCAN": 0.06}, "its_width_at_0_K_eV": {"HSE06": 0.13, "DD-r²SCAN": 0.12, "HISS": 0.15}, "absorbed_light_that_frees_the_carrier_eV": {"HISS": 0.68}, "direct_multiphonon_cross_section_at_300_K_cm²": {"HSE06": 1.2e-17, "DD-r²SCAN": 1.5e-17, "HISS": 3.2e-18}, "its_range_among_the_hybrids_in_decades": 0.7, "in_HSE06": {"coupling_eV_per_u½Å": 0.0062, "coupling_taken_at": "Ga_Ge–In_Ge(-1)", "Sommerfeld_factor_at_300_K": 0.17, "coefficient_at_300_K_cm³_per_s": 3e-10, "cross_section_cm²": {"150 K": 2.1e-18, "450 K": 2.2e-17}, "its_activation_energy_near_300_K_eV": 0.05}}, "hole_capture": {"reaction": "Ga_Ge–In_Ge(-2) + h⁺ → Ga_Ge–In_Ge(-1)", "centre": "attractive", "energy_released_eV": {"HSE06": 0.42, "DD-r²SCAN": 0.38, "HISS": 0.55, "r²SCAN": 0.27}, "barrier_rests_on_an_extended_curve_in": "HSE06, DD-r²SCAN and HISS", "barrier_on_the_curves_eV": {"HSE06": 0.19, "DD-r²SCAN": 0.17, "HISS": 0.32}, "Marcus's_barrier_eV": {"HSE06": 0.12, "DD-r²SCAN": 0.12, "HISS": 0.18}, "emitted_light_eV": {"HISS": 0.38}, "its_width_at_0_K_eV": {"HISS": 0.12}, "absorbed_light_that_frees_the_carrier_eV": {"HSE06": 0.58, "DD-r²SCAN": 0.52, "HISS": 0.75, "r²SCAN": 0.39}, "doubts_on_the_cross_section": "In HSE06 the capture releases over three times its relaxation energy, where one vibration gives far too little, and other routes usually take over. An attractive centre often captures much faster through its hydrogen-like states.", "direct_multiphonon_cross_section_at_300_K_cm²": {"HSE06": 2.8e-15, "DD-r²SCAN": 4.3e-15, "HISS": 1.1e-16}, "its_range_among_the_hybrids_in_decades": 1.6, "in_HSE06": {"coupling_eV_per_u½Å": 0.032, "coupling_taken_at": "Ga_Ge–In_Ge(-1)", "Sommerfeld_factor_at_300_K": 5.9, "coefficient_at_300_K_cm³_per_s": 5.3e-08, "cross_section_cm²": {"150 K": 3.5e-16, "450 K": 8.5e-15}, "its_activation_energy_near_300_K_eV": 0.08}}, "agreement_between_methods": {"the_level_lies": {"in the gap's upper half": "HSE06, DD-r²SCAN, HISS and r²SCAN"}, "the_lower_barrier_on_the_curves_is": {"the electron's": "HSE06, DD-r²SCAN and HISS"}, "the_electron's_capture_is": {"inverted": "HSE06, DD-r²SCAN and HISS"}, "the_hole's_capture_is": {"inverted": "HSE06, DD-r²SCAN and HISS"}, "range_of_λ_among_the_hybrids_as_percent_of_its_mean": 35}, "atoms_in_HSE06": {"orbital_that_takes_the_carrier": "By Löwdin's projections at x = 0.5 and one k-point, which can make like atoms differ, it has 22% on Ga1 (mostly p) and 21% on In1 (mostly p), and 13% on the half of the atoms that is furthest from the defect.", "bonds_and_near_distances_that_change_most_Å_from_-1_to_-2": ["In1–Ga1 2.669 → 2.513", "Ge7–Ge3 2.454 → 2.430", "Ge2–Ge8 2.454 → 2.431", "Ge9–Ge1 2.453 → 2.430", "Ge10–Ge6 2.445 → 2.424", "Ge5–Ge11 2.445 → 2.424"], "columns": "atom | place at x = 0, in Å from the defect's middle | move to x = 1, in Å | moments at x = 0 and 1, in μB", "nearest_atoms": ["In1 | -0.77 0.77 -0.77 | 0.04 -0.04 0.04 | 0.20 0.00", "Ga1 | 0.77 -0.77 0.77 | -0.05 0.05 -0.05 | 0.20 0.00", "Ge1 | -0.80 -2.06 2.06 | 0.06 -0.01 0.01 | 0.03 0.00", "Ge2 | 2.06 0.80 2.06 | 0.01 -0.06 0.01 | 0.03 0.00", "Ge3 | 2.06 -2.06 -0.80 | 0.01 -0.01 0.06 | 0.03 0.00", "Ge4 | 0.75 2.23 -2.23 | -0.06 0.01 -0.01 | 0.03 0.00", "Ge5 | -2.23 2.23 0.75 | -0.01 0.01 -0.06 | 0.03 0.00", "Ge6 | -2.23 -0.75 -2.23 | -0.01 0.06 -0.01 | 0.03 0.00", "Ge7 | 3.48 -3.48 0.62 | 0.02 -0.02 0.00 | 0.03 0.00", "Ge8 | 3.48 -0.62 3.48 | 0.02 0.00 0.02 | 0.03 0.00", "Ge9 | 0.62 -3.48 3.48 | 0.00 -0.02 0.02 | 0.03 0.00", "Ge10 | -3.60 0.73 -3.60 | -0.02 0.00 -0.02 | 0.03 0.00", "Ge11 | -3.60 3.60 -0.73 | -0.02 0.02 0.00 | 0.03 0.00"]}, "curves_in_HSE06": {"columns": "x | Q in u½Å | the cell's energy in eV above its own minimum, of Ga_Ge–In_Ge(-1) | of Ga_Ge–In_Ge(-2). Brackets mark a point that the curve leaves out, as one charge's electrons are changing their state there or before it, and a dash one that wasn't obtained.", "points": ["-4.97 | -10.81 | 2.456 | (3.085)", "-3.47 | -7.55 | 1.366 | (2.005)", "-2.20 | -4.79 | 0.583 | (1.323)", "-1.03 | -2.24 | 0.133 | 0.614", "0.00 | 0.00 | 0.000 | 0.164", "0.25 | 0.54 | 0.008 | 0.095", "0.50 | 1.09 | 0.033 | 0.043", "0.75 | 1.63 | 0.075 | 0.011", "1.00 | 2.17 | (0.125) | 0.000", "1.89 | 4.12 | (0.410) | 0.161", "2.69 | 5.86 | (0.886) | 0.638", "3.42 | 7.44 | (1.680) | 1.443", "4.12 | 8.95 | (2.879) | 2.652"]}, "host_crystal": {"primitive_cell_Å": ["0.0000 2.8289 -2.8289", "-2.8285 -2.8288 0.0000", "0.0000 2.8289 2.8289"], "supercell_matrix": [[3, 6, 3], [3, 0, 3], [3, 0, -3]], "nearest_image_Å": 17, "means_over_directions_in_HSE06": {"optical_permittivity": 15.36, "static_permittivity": 15.4}, "masses_of_one_band_and_valley_in_HSE06": {"electron": {"density_of_states": 0.21, "harmonic_mean": 0.12}, "hole": {"density_of_states": 0.39, "harmonic_mean": 0.077}}}, "notes_on_the_results": {"notes_with_values_in_HSE06_unless_they_name_another_method": ["At its own structure Ga_Ge–In_Ge(-1) has a lower electronic state than the one whose values are given: by 0.02 eV in r²SCAN (net spin 0.5 μB).", "In the search for starts this pair at -1 and -2 lay above its separated parts at every Fermi level, so there it isn't bound, and would last only while they can't move.", "In r²SCAN the two states didn't keep one localised orbital and their own minima along the line, so there are no curves."]}, "run_times": ["HSE06 relaxation and search for lower electronic states in our DFT code, 3 runs (216 atoms): 32 to 44 s each on one H100.", "HSE06 in our DFT code: both charges' relaxations, the points of both curves, and the searches for lower electronic states (216 atoms): 464 s on one H100.", "HSE06 relaxation of the perfect supercell, and band edges in the primitive cell, in our DFT code (216 atoms): 15 s on one H100.", "HSE06 electron–phonon couplings with the band edges in our DFT code (216 atoms): 177 s on one H100.", "DD-r²SCAN in our DFT code: both charges' relaxations, the points of both curves, and the searches for lower electronic states (216 atoms): 646 s on one H100.", "DD-r²SCAN relaxation of the perfect supercell, and band edges in the primitive cell, in our DFT code (216 atoms): 21 s on one H200.", "HISS in our DFT code: both charges' relaxations, the points of both curves, and the searches for lower electronic states (216 atoms): 409 s on one H100.", "HISS relaxation of the perfect supercell, and band edges in the primitive cell, in our DFT code (216 atoms): 36 s on one H200.", "r²SCAN in our DFT code: both charges' relaxations, the points of both curves, and the searches for lower electronic states (216 atoms): 4,875 s on 32 vCPUs (Intel Xeon 6975P-C).", "r²SCAN relaxation of the perfect supercell, and band edges in the primitive cell, in our DFT code (216 atoms): 46 s on 32 vCPUs (AMD EPYC)."]}